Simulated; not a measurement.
{"formula": "Ba2GeO2S2", "space_group": "P2_1/m", "property": "band gap under pressure", "method": {"name": "r²SCAN, from cells of slightly less and more volume with the shape and atoms relaxed, at 0 K", "program": "dft", "known_error": "In our tests of r²SCAN on nine mostly stiff crystals without moments, the gap's dE/d ln V was on average 1.0 eV from the measured one and its dE/dP 7 meV per GPa, though a soft crystal's error per GPa can be many times that."}, "notes": ["The remaining notes are on the crystal's structure and ground state.", "The gap in r²SCAN is typically 20 to 30% too narrow, by our tests."], "values": {"gap_slope_with_pressure_meV_per_GPa": -99.3, "gap_slope_with_log_volume_eV": 4.35, "least_direct_gap_slope_with_log_volume_eV": 3.87, "hydrostatic_bulk_modulus_GPa": 43.8}, "structure": {"cell": {"a": 6.651, "b": 6.207, "c": 8.037, "beta": 107.91}, "sites": [["Ba", "2e", 0.1878, 0.25, 0.0347], ["Ba", "2e", 0.2089, 0.25, 0.5516], ["Ge", "2e", 0.7728, 0.25, 0.1984], ["O", "4f", 0.0546, 0.5249, 0.7537], ["S", "2e", 0.5955, 0.25, 0.3875], ["S", "2e", 0.6207, 0.25, 0.914]], "relaxed_in": "r²SCAN", "starting_structure": "a calculated one from the Open Quantum Materials Database"}, "ground_state": {"method": "r²SCAN", "program": "dft", "energy_above_hull_meV_per_atom": 16, "band_gap_eV": 3.3, "magnetic_order": "none"}, "notes_on_the_results": {"notes": ["With 2% less and more volume (steps of 0.02 in ln V), and the shape and atoms relaxed, the pressure changes by +0.93 and −0.82 GPa, which is a bulk modulus of 43.8 GPa. Each 1% of volume changes a by 0.33%, b by 0.25% and c by 0.43%, and the angles too.", "The r²SCAN gap changes by −85 meV when squeezed and by +89 meV when stretched, so dE/d ln V is 4.35 eV and dE/dP is −99.3 meV per GPa.", "The least direct gap changes by −75 meV when squeezed and by +80 meV when stretched, so its dE/d ln V is 3.87 eV and its dE/dP is −88.4 meV per GPa."]}, "run_times": {"this_property": ["r²SCAN relaxation in a fixed cell, 7 runs (14 atoms, 120 k-points): from 14 s (3 steps) to 19 s (5 steps) on 16 vCPUs (AMD EPYC), summing to 1.9 min.", "r²SCAN single point with band energies, 3 runs (14 atoms, bands at 50 k-points): from 7 s to 8 s (both of those: 30 k-points) on 16 vCPUs (AMD EPYC), summing to 23 s.", "Together these used 37 vCPU-minutes."]}}